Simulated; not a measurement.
{"formula": "Na2LiAlSb2", "space_group": "Ibam", "property": "spin–orbit splittings at the band edges", "method": {"name": "r²SCAN with spin–orbit coupling", "program": "dft", "known_error": "In our tests on 11 semiconductors with no atom heavier than tellurium, r²SCAN's split-off energies were typically 5% under the measured ones (in Carrier and Wei, arXiv:cond-mat/0403409), while its gaps are usually too narrow, and its spin splittings have had only one test against measurement (Sakano et al., arXiv:1205.3005)."}, "notes": ["The bands, and so the gap, were made self-consistent with spin–orbit coupling, with no atom moved.", "The crystal has an inversion, which with time reversal keeps every level twofold, so no band's spins are split.", "Coordinates of k are in the reciprocal axes of the conventional cell.", "The remaining notes are on the crystal's structure and ground state.", "Without spin–orbit coupling, a narrow gap in r²SCAN+rVV10 of a compound of Sb, Te, Hg or Tl can be too wide as well as too narrow.", "With spin–orbit coupling a gap in r²SCAN+rVV10 is usually too narrow, so it needn't be nearer the real one than the gap without."], "caution": "Some of these results are doubtful; see the notes after them.", "structure": {"cell": {"a": 6.241, "b": 14.727, "c": 6.5}, "sites": [["Na", "8j", 0.2355, 0.1742, 0], ["Li", "4a", 0, 0, 0.25], ["Al", "4b", 0.5, 0, 0.25], ["Sb", "8j", 0.2325, 0.39, 0]], "relaxed_in": "r²SCAN+rVV10", "starting_structure": "a calculated one from the Alexandria database"}, "values": {"r²SCAN_gap_without_the_coupling_eV": 0.94, "r²SCAN_gap_with_the_coupling_eV": 0.75, "valence_top_at": "Γ", "conduction_bottom_at": "near k = (0, 0.99, 0.14)", "valence_spin_splitting_meV": 0, "valence_spin_splitting_coefficient_α_eV_Å": 0, "conduction_spin_splitting_meV": 0, "conduction_spin_splitting_coefficient_α_eV_Å": 0}, "ground_state": {"method": "r²SCAN+rVV10", "program": "dft", "energy_above_hull_meV_per_atom": 0, "magnetic_order": "none"}, "notes_on_the_results": {"notes": ["Without the coupling, the valence edge at Γ has three levels within 350 meV. With it, the second pair of levels there lies 194 meV lower than the first, and the third 774 meV lower. The closest fit to one threefold level has a split-off energy of 607 meV. That doesn't count as a value, since levels so far apart may be unrelated, and fit by chance.", "Without the coupling, the conduction edge isn't a threefold level that lies clear of the other bands, so it gets no split-off energy."]}, "run_times": {"this_property": ["r²SCAN single point, 2 runs (12 atoms): 12 s (32 k-points) and 19 s (128 k-points) on 4 vCPUs (Intel Xeon).", "r²SCAN single point with band energies (12 atoms, 75 k-points, bands at 96 k-points): 17 s on 16 vCPUs (Intel Xeon).", "r²SCAN single point with band energies (12 atoms, 75 k-points, bands at 18 k-points): 11 s on 4 vCPUs (Intel Xeon).", "r²SCAN+SOC single point with band energies (12 atoms, 72 k-points, with a search for the band edges over many further k-points): 18 s on 16 vCPUs (Intel Xeon).", "Together these used 12 vCPU-minutes."]}}